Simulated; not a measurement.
{"formula": "BaLa5Te8", "space_group": "I-4", "property": "surface energy and work function", "of": {"face": "(1 0 1)", "terminations": ["half a plane of Te, with Ba at 0.89 Å beneath it as cut", "half a plane of Te, with La at 0.80 Å and Te at 1.07 Å beneath it as cut"]}, "method": {"name": "r²SCAN+rVV10 on a slab", "program": "dft", "known_error": "In our r²SCAN tests, work functions were 0.2 eV too low on average and up to 0.7 (37 faces of 16 crystals), and five elements' mean surface energies within 21% of measurement; compounds' are untested."}, "notes": ["The surface stress is rough: in our test on one face of a metal, it went from 0.8 to 1.9 N/m with the mesh and the thickness.", "The cut leaves half of one plane on each side, and a face that ends in a whole plane can have very different values.", "The cut breaks 13.4 La–Te (3.24 to 3.50 Å) and 4.5 Ba–Te (3.38 to 3.54 Å) bonds per nm², for the two new faces together.", "The slab's two sides differ, so its energy and stress are their means, and any pair of numbers is in the order of the terminations.", "The slab is bare and stoichiometric. A learned potential (PET-OMat) chose its cut and starting positions, from which r²SCAN+rVV10 relaxed it, with its middle held. A reconstruction may have been missed, and no other thickness was tried.", "The values leave out spin–orbit coupling."], "structure": {"cell": {"a": 9.775, "c": 9.727}, "sites": [["Ba", "2a", 0, 0, 0], ["La", "2c", 0, 0.5, 0.25], ["La", "8g", 0.1271, 0.2514, 0.6278], ["Te", "8g", 0.0752, 0.1781, 0.3072], ["Te", "8g", 0.0784, 0.3333, 0.9497]], "relaxed_in": "r²SCAN+rVV10", "starting_structure": "a calculated one from the Alexandria database", "slab": {"atoms": 28, "thickness_A": 13.8, "surface_cell": {"a": 8.45, "b": 8.45, "gamma": 109.3}}}, "values": {"mean_surface_energy_J_per_m2": 0.73, "work_function_eV": [3.23, 3.52], "mean_tensile_surface_stress_averaged_over_directions_N_per_m": 1.0, "outer_atoms_move_out_from_slab_middle_A": [{"Te": -0.04}, {"Te": -0.03}]}, "ground_state": {"method": "r²SCAN+rVV10", "program": "dft", "energy_above_hull_meV_per_atom": 5, "magnetic_order": "none"}, "notes_on_the_results": {"notes": ["Another cut of this face gives 0.75 J/m², as the mean of its two sides.", "The remaining notes are on the crystal's structure and ground state.", "The ground state's Fermi level lies about 0.3 eV above a gap of about 1.5 eV, with 1 electron between them for every 14 atoms."]}, "run_times": {"this_property": ["The learned potential PET-OMat, first guess at the structure, which DFT may not use (14 atoms): 9 s on 4 vCPUs (AMD EPYC).", "The learned potential PET-OMat, screening and relaxations of candidate slabs, 3 runs (at most 112 atoms): from 49 s (1 face) to 3.9 min (12 faces) on 16 vCPUs (Intel Xeon), summing to 5.8 min.", "r²SCAN+rVV10 relaxation in a fixed cell (42 atoms, 16 k-points, cell with vacuum, 5 steps): 10 min on 16 vCPUs (Intel Xeon).", "r²SCAN+rVV10 single point (42 atoms, 36 k-points, cell with vacuum): 2.4 min on 16 vCPUs (AMD EPYC).", "r²SCAN+rVV10 single point (14 atoms, 504 k-points): 7 s on one H100 GPU.", "r²SCAN+rVV10 relaxation in a fixed cell, 6 runs (cell with vacuum): from 83 s (42 atoms, 16 k-points, 4 steps) to 5.5 min (42 atoms, 16 k-points, 11 steps) on 16 vCPUs, summing to 19 min.", "r²SCAN+rVV10 single point, 9 runs: from 72 s (14 atoms, 490 k-points) to 14 min (56 atoms, 28 k-points, cell with vacuum) on 16 vCPUs, summing to 38 min.", "Together these used 20 vCPU-hours and 7 s of an H100.", "These runs were for 7 cuts of its faces together."]}}